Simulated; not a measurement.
{"formula": "Sr2Ge3O8", "space_group": "C2/m", "property": "surface energy and band edges", "of": {"face": "(1 0 0)", "termination": "Sr, with O at 1.33 Å beneath it as cut"}, "method": {"name": "r²SCAN on a slab, with HSE06 for the band edges that are marked so", "program": "dft", "known_error": "In our tests on ten faces, ionisation energies were on average 0.4 eV off in HSE06 and 0.8 in r²SCAN, and up to 1.1 and 1.7 too low (MgO), and seven faces' affinities 0.3 and 0.4 eV off on average, and up to 0.9 and 1.2; the surface energy is untested."}, "notes": ["The cut breaks 20.2 Sr–O (2.49 to 2.65 Å) bonds per nm², for the two new faces together.", "The slab is bare and stoichiometric. A learned potential (PET-OMat) chose its cut and starting positions, from which r²SCAN relaxed it, with its middle held. A reconstruction may have been missed.", "The remaining notes are on the crystal's structure and ground state.", "The gap in r²SCAN is typically 20 to 30% too narrow, by our tests."], "structure": {"cell": {"a": 11.768, "b": 5.973, "c": 4.969, "beta": 109.83}, "sites": [["Sr", "4i", 0.2778, 0, 0.8312], ["Ge", "2a", 0, 0, 0], ["Ge", "4h", 0, 0.2639, 0.5], ["O", "4i", 0.0936, 0, 0.3969], ["O", "4i", 0.3983, 0, 0.5256], ["O", "8j", 0.0904, 0.218, 0.8828]], "relaxed_in": "r²SCAN", "starting_structure": "a calculated one from the Alexandria database", "slab": {"atoms": 39, "thickness_A": 16.6, "surface_cell": {"a": 4.97, "b": 5.97, "gamma": 90.0}}}, "values": {"surface_energy_J_per_m2": 1.01, "ionisation_energy_eV": 2.64, "electron_affinity_eV": -0.87, "ionisation_energy_hse06_eV": 3.41, "electron_affinity_hse06_eV": -1.26, "tensile_surface_stress_averaged_over_directions_N_per_m": -0.1, "outer_atoms_move_out_from_slab_middle_A": {"Sr": -0.28}}, "ground_state": {"method": "r²SCAN", "program": "dft", "energy_above_hull_meV_per_atom": 51, "magnetic_order": "none"}, "notes_on_the_results": {"notes": ["The slab's lowest empty level lies 1.2 eV below the crystal's conduction band. It isn't counted as a state of the face, since it is bound by under 0.7 eV, if at all, and so probably spreads into the vacuum."]}, "run_times": {"this_property": ["The learned potential PET-OMat, first guess at the structure, which DFT may not use (13 atoms): 12 s on 4 vCPUs (AMD EPYC).", "The learned potential PET-OMat, screening and relaxations of candidate slabs, 3 runs (at most 128 atoms): from 62 s (1 face) to 7.8 min (16 faces) on 16 vCPUs, summing to 10 min.", "r²SCAN relaxation in a fixed cell, 6 runs (cell with vacuum): from 12 s (26 atoms, 12 k-points, 6 steps) to 40 s (78 atoms, 9 k-points, 6 steps) on 16 vCPUs (AMD EPYC), summing to 2.4 min.", "r²SCAN single point, 6 runs (cell with vacuum): from 11 s (26 atoms, 20 k-points) to 23 s (78 atoms, 9 k-points) on 16 vCPUs (AMD EPYC), summing to 95 s.", "r²SCAN single point, 6 runs: from 9 s (13 atoms, 72 k-points) to 32 s (26 atoms, 20 k-points, cell with vacuum) on 4 vCPUs (AMD EPYC), summing to 1.8 min.", "r²SCAN single point with band energies, 3 runs (cell with vacuum): from 29 s (39 atoms, 20 k-points, bands at 28 k-points) to 1.8 min (78 atoms, 9 k-points, bands at 20 k-points) on 16 vCPUs (AMD EPYC), summing to 2.8 min.", "r²SCAN single point with band energies, 2 runs (13 atoms, bands at 1 k-point): 7 s (32 k-points) and 7 s (48 k-points) on 4 vCPUs (AMD EPYC).", "HSE06 single point with band energies (13 atoms, 32 k-points, bands at 2 k-points): 26 s on 16 vCPUs (AMD EPYC).", "HSE06 single point, 3 runs (cell with vacuum): from 1.7 min (26 atoms, 9 k-points) to 15 min (52 atoms, 4 k-points) on 16 vCPUs (AMD EPYC), summing to 19 min.", "Together these used 9.8 vCPU-hours.", "These runs were for 3 cuts of its faces together."]}}